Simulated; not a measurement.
{"formula": "C13H13NO2", "space_group": "P2_1", "property": "spin–orbit splittings at the band edges", "method": {"name": "r²SCAN with spin–orbit coupling", "program": "dft", "known_error": "In our tests on 11 semiconductors with no atom heavier than tellurium, r²SCAN's split-off energies were typically 5% under the measured ones (in Carrier and Wei, arXiv:cond-mat/0403409), while its gaps are usually too narrow, and its spin splittings have had only one test against measurement (Sakano et al., arXiv:1205.3005)."}, "notes": ["The bands, and so the gap, were made self-consistent with spin–orbit coupling, with no atom moved.", "Coordinates of k are in the reciprocal axes of the conventional cell.", "The remaining notes are on the crystal's structure and ground state.", "In a crystal of molecules, the gap in r²SCAN+rVV10 was typically 35 to 45% narrower than by G₀W₀ in our tests."], "structure": {"cell": {"a": 7.421, "b": 5.331, "c": 13.359, "beta": 94.79}, "sites": [["C", "2a", 0.009, 0, 0.106], ["C", "2a", 0.0164, 0.2946, 0.833], ["C", "2a", 0.1236, 0.6268, 0.1912], ["C", "2a", 0.1277, 0.4481, 0.6385], ["C", "2a", 0.154, 0.4523, 0.537], ["C", "2a", 0.1768, 0.0389, 0.0697], ["C", "2a", 0.2023, 0.2542, 0.6985], ["C", "2a", 0.2532, 0.2627, 0.4948], ["C", "2a", 0.2908, 0.6659, 0.1547], ["C", "2a", 0.3021, 0.0669, 0.6571], ["C", "2a", 0.3208, 0.8747, 0.0946], ["C", "2a", 0.3286, 0.0701, 0.5551], ["C", "2a", 0.3537, 0.0774, 0.3479], ["H", "2a", 0.0498, 0.595, 0.6708], ["H", "2a", 0.1008, 0.6308, 0.9128], ["H", "2a", 0.1019, 0.4676, 0.2392], ["H", "2a", 0.0968, 0.6008, 0.4889], ["H", "2a", 0.1977, 0.2023, 0.0239], ["H", "2a", 0.2859, 0.8997, 0.361], ["H", "2a", 0.3573, 0.9161, 0.7047], ["H", "2a", 0.3413, 0.1175, 0.2678], ["H", "2a", 0.4006, 0.5352, 0.1734], ["H", "2a", 0.4051, 0.9211, 0.5238], ["H", "2a", 0.4046, 0.3561, 0.8953], ["H", "2a", 0.4964, 0.0624, 0.3754], ["H", "2a", 0.5058, 0.0901, 0.0306], ["O", "2a", 0.1876, 0.2486, 0.8013], ["O", "2a", 0.2676, 0.2806, 0.3942], ["N", "2a", 0.4888, 0.9137, 0.0578]], "relaxed_in": "r²SCAN+rVV10", "starting_structure": "a measured one from the Crystallography Open Database"}, "values": {"r²SCAN_gap_without_the_coupling_eV": 2.93, "r²SCAN_gap_with_the_coupling_eV": 2.93, "valence_top_at": "Γ", "conduction_bottom_at": "zone-boundary point k = (0.5, 0, 0)", "valence_spin_splitting_meV": 0, "valence_spin_splitting_coefficient_α_eV_Å": "under 0.05", "conduction_spin_splitting_meV": 0, "conduction_spin_splitting_coefficient_α_eV_Å": "under 0.05"}, "ground_state": {"method": "r²SCAN+rVV10", "program": "dft", "energy_above_hull_meV_per_atom": 205, "magnetic_order": "none"}, "notes_on_the_results": {"notes": ["Without the coupling, neither edge is a threefold level that lies clear of the other bands, so no split-off energy is given.", "Spins at the valence edge: the band's two branches lie within 1 meV of each other. Near Γ they have no splitting that is linear in k, or one with a coefficient under 0.05 eV Å.", "Spins at the conduction edge: the band's two branches lie within 1 meV of each other. Near the zone-boundary point k = (0.5, 0, 0) they have no splitting that is linear in k, or one with a coefficient under 0.05 eV Å."]}, "run_times": {"this_property": ["r²SCAN single point, 2 runs (58 atoms): 8 s (18 k-points) and 22 s (80 k-points) on 16 vCPUs (AMD EPYC).", "r²SCAN single point with band energies, 3 runs (58 atoms, 18 k-points): from 13 s (bands at 10 k-points) to 29 s (bands at 56 k-points) on 16 vCPUs (AMD EPYC), summing to 60 s.", "r²SCAN+SOC single point with band energies (58 atoms, 18 k-points, with a search for the band edges over many further k-points): 2.1 min on 16 vCPUs (AMD EPYC).", "Together these used 58 vCPU-minutes."]}}